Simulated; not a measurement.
{"formula": "Ba4YCu3O9", "space_group": "Pm-3n", "property": "optical response and colour of a metal", "method": {"name": "r²SCAN", "program": "dft", "known_error": "In our tests on 21 metals, its reflectance near 633 nm missed the measured one by 4 percentage points in the median, but by 19 to 28 in copper, TiN and AuAl₂, and in an earlier test by 38 in VN."}, "notes": ["The spectrum is that of independent particles, without local fields or spin–orbit coupling. The free electrons' damping isn't calculated, but taken as 0.1 eV. The transitions between bands are smeared by 0.1 eV, and their lifetimes, which would smooth peaks and dips, are left out.", "A reflectance is a flat surface's at normal incidence, and the colour is that of its mirror reflection in daylight. They and ε are means over polarisations. The film is free-standing and has that mean ε, and the sunlight is AM1.5G. The sphere is far smaller than the wavelength, and a value for a range is a mean over photon energy. The dip is the lowest clear local minimum from 390 to 750 nm, and its place is only rough.", "Correlation, which makes the electrons of a narrow d band heavier, is left out, so the real plasma energies are probably lower.", "The lowest plasmon is taken as the first energy at which ε₁ rises through zero with an ε₂ under 2, or under 5 if that zero is sharp. The strongest peak of energy loss can lie far higher."], "caution": "The crystal's structure or ground state is in some doubt; see the notes after the results.", "structure": {"cell": {"a": 8.067}, "sites": [["Ba", "8e", 0.25, 0.25, 0.25], ["Y", "2a", 0, 0, 0], ["Cu", "6b", 0, 0.5, 0.5], ["O", "6c", 0.25, 0, 0.5], ["O", "12f", 0.2739, 0, 0]], "relaxed_in": "r²SCAN", "starting_structure": "a calculated one from the Materials Project"}, "values": {"unscreened_plasma_energy_of_free_electrons_eV": 2.78, "lowest_plasmon_eV": 1.27, "interband_onset_eV": null, "width_of_clear_window_above_plasmon_eV": 0.07, "reflectance_percent": {"450 nm": 12, "550 nm": 8, "633 nm": 6, "650 nm": 6}, "permittivity_at_633_nm": {"ε1": 2.5, "ε2": 0.9}, "dip_in_reflectance": {"wavelength_nm": 740, "reflectance_percent": 5}, "interband_ε2": {"0.5 eV": 0.79, "0.75 eV": 0.26, "1 eV": 0.42, "1.25 eV": 0.89, "1.5 eV": 1.0, "2 eV": 0.78, "3 eV": 1.4, "5 eV": 1.5}, "colour_CIELAB": {"L*": 34, "a*": 0, "b*": -12, "C*": 12}, "sunlight_absorbed_by_an_opaque_piece_percent": 75, "daylight_through_a_10_nm_film_percent": 90, "absorption_of_a_small_sphere_in_water_um2_per_um3": {"400 to 700 nm": 4.8, "700 to 1350 nm": 21}, "mean_interband_ε2_from_800_to_2500_nm": 0.62}, "ground_state": {"method": "r²SCAN", "program": "dft", "energy_above_hull_meV_per_atom": 0, "magnetic_order": "none"}, "notes_on_the_results": {"notes": ["With the transitions between bands, the lowest plasmon lies at 1.27 eV, where the mean ε₁ rises through zero and ε₂, with the free electrons' part, is 1.3.", "Up to 8 eV, the mean ε₂ of the transitions between bands has 5 peaks, of which the lowest in energy and the most prominent are 1.0 at 1.4 eV, 3.4 at 4.4 eV, 3.6 at 5.5 eV and 4.4 at 6.9 eV. It is already over 1 at 0.3 eV, the lowest energy that is looked at, so no onset is given. But it falls under 1 higher up. Counting only energies below 5 eV, it stays there longest from 1.53 eV, and that stretch ends at 2.85 eV. It stays under 1 from the plasmon up to 1.34 eV, which is a clear window of 0.07 eV, less than the transitions are smeared by.", "Between 0.5 and 5 eV, a small sphere of it in water absorbs with its most prominent peak at 0.98 eV, where its cross-section for each volume is 88 μm² per μm³ and ε is −3.5 + 1.2i. The sphere's plasmon needs ε₁ near −3.5 and a small ε₂.", "The remaining notes are on the crystal's structure and ground state.", "By the formula's charges, there are holes on its Cu or its anions, which r²SCAN may spread too far. So the real crystal may have moments or a gap, as most other salts with such holes do in our calculations."]}, "run_times": {"this_property": ["r²SCAN single point with independent-particle optics (34 atoms, 128 k-points, 371 bands, k·p interpolation between the k-points): 2.9 min on 16 vCPUs (Intel Xeon)."]}}